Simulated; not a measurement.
{"formula": "ZnCr2S4", "space_group": "Fd-3m", "property": "the electronic and static permittivities, Born charges and optical vibrations at Γ", "method": {"name": "the dielectric response, starting from the crystal as relaxed in B3LYP", "program": "our DFT code", "run_in": "B3LYP", "as_run": ["Our DFT code calculated the response to a field and the vibrations at Γ by perturbation theory in B3LYP, for the relaxed crystal, in its magnetic order. The force constants come from a coarser k-mesh than usual, on which soft polar vibrations come out too soft."], "by_quantity": ["birefringence: B3LYP, of the electrons alone, at long wavelengths; in size", "refractive index: B3LYP, of the electrons alone, at long wavelengths"], "in_general": "Perturbation theory gives the electronic permittivity and, except in most magnets, the Born charges. Where it can't take the ground state's functional, another stands in. Harmonic vibrations give the ions' part. Against measurements, r²SCAN's electronic permittivity was typically 5% off (HSE06's 2%), at worst 31% high or 66% low, and the top frequency 3%. Across 120 crystals, r²SCAN's static permittivity was typically 4% off below 20, and 21% above. Our DFT code gives the electrons' response and force constants. A repeat uses VASP. Our own scripts take slopes where runs give only forces or Berry phases, impose symmetry and sum rules, find the modes, and apply Gonze and Lee's formulas."}, "notes": ["Our DFT code calculated the response to a field and the vibrations at Γ by perturbation theory in B3LYP, for the relaxed crystal, in its magnetic order. The force constants come from a coarser k-mesh than usual, on which soft polar vibrations come out too soft."], "values": {"electronic_permittivity": 7.53, "static_permittivity": 10.8, "refractive_index": 2.744, "birefringence": 0, "lowest_optical_vibration_at_Γ_in_cm⁻¹": 127, "highest_vibration_at_Γ_without_the_longitudinal_shift_in_cm⁻¹": 375, "highest_vibration_at_Γ_with_the_longitudinal_shift_in_cm⁻¹": 386}, "structure": {"origin_choice": 2, "cell": {"a": 10.156}, "sites": [["Zn", "8a", 0.125, 0.125, 0.125], ["Cr", "16d", 0.5, 0.5, 0.5], ["S", "32e", 0.2603, 0.2603, 0.2603]], "relaxed_in": "B3LYP", "starting_structure": "a measured one from the Crystallography Open Database"}, "notes_on_the_results": {"notes": ["Electronic permittivity ε∞, with the ions held: 7.53. Well below the gap and above the vibrations, the mean gives a refractive index of 2.744.", "Born charges in e, as means over directions: Zn +2.38, Cr +2.40 (principal values +1.76, +1.76 and +3.67), S −1.79.", "Static permittivity, with the ions free and the cell held: 10.8. Of the 3.23 that the ions add to the mean, 1.80 comes from the vibration at 316 cm⁻¹ (kinetic energy 51% Cr and 48% S), 0.58 from that at 127 cm⁻¹ (57% Zn, 24% Cr and 19% S) and 0.57 from that at 359 cm⁻¹ (56% S and 43% Cr). The polar vibrations' mean frequency, weighted by what each adds and taken over inverse squares, is 227 cm⁻¹.", "Optical vibrations at Γ, without the longitudinal shift, in cm⁻¹: 127* (×3), 129 (×3), 142 (×3), 210 (×2), 238 (×3), 244* (×3), 252 (×2), 280 (×3), 292 (×3), 295 (×2), 305, 316* (×3), 330 (×3), 359* (×3), 364, 375. Those marked * are infrared-active. The lowest one's kinetic energy is 57% Zn, 24% Cr and 19% S, and the highest one's 100% S. With the field that a long polar wave brings, the highest frequency in any direction is 386 cm⁻¹, and that vibration's kinetic energy is 57% S and 40% Cr."]}, "run_times": {"this_calculation": ["Our DFT code, B3LYP DFPT Γ-point phonons with their ground state (14 atoms, 16 k-points, spin-polarised): 7.7 min on 32 vCPUs (Intel Xeon).", "Our DFT code, B3LYP single point (14 atoms, 3×3×3 k-mesh, spin-polarised): 22 s on 16 vCPUs (Intel Xeon).", "Our DFT code, B3LYP DFPT permittivity and Born charges with their ground state, 2 runs (14 atoms, spin-polarised): 2.0 min (3×3×3 k-mesh) and 14 min (5×5×5 k-mesh) on 32 vCPUs (Intel Xeon).", "Together these used 13 vCPU-hours."]}}